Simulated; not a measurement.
{"formula": "C18H17ClN2O2", "space_group": "P-1", "property": "relaxed structure and formation energy", "method": {"name": "r²SCAN+rVV10", "program": "dft", "known_error": "On molecular and organic crystals with hydrogen in our tests, none with a Hubbard U, it put 14 formation energies 0.1 eV per atom below their measured enthalpies, and made volumes 5% too small, on average. Its competing phases and elements may have used any of our builds. Put on one zero, their energies agreed within 0.13 meV per atom in nine of ten, but about one magnetic run in fifty ended in another state."}, "notes": ["The hull is built from a list of measured and predicted phases of these elements, in the same method. Most of those were relaxed by a learned potential and then loosely by DFT, which in a few left the potential's cell as it was.", "The formation energy leaves out zero-point energy, which matters with so much hydrogen.", "The cohesive energy is relative to free atoms, and not to free molecules.", "An organic compound can lie far above the hull and still keep, since its bonds change only over high barriers.", "The groups are judged by their atoms' distances, and leave out bonds to metals.", "A label such as C1 counts that element's sites, in the structure's order.", "The formation energy is relative to graphite, H₂ molecules, O₂ molecules, N₂ molecules and Cl₂ molecules.", "Our list of phases has no other structure of this formula, so none was compared."], "caution": "Some of these results are doubtful; see the notes after them.", "values": {"formation_energy_eV_per_atom": -0.08, "energy_above_hull_meV_per_atom": 272, "cohesive_energy_eV_per_atom": 4.96, "band_gap_eV": 1.89, "gap_is_direct": false, "least_direct_gap_eV": 1.91, "density_g_per_cm3": 1.47, "volume_Å3_per_atom": 9.29, "magnetic_order": "none", "covalent_groups_of_non_metals_per_formula_unit": {"C18H17ClN2O2": 1}, "dimensions_of_bonding": 0, "is_polar": false, "nearest_neighbours_Å": {"C–H": 1.08, "C–O": 1.21, "C–N": 1.29, "C–C": 1.34, "C–Cl": 1.74}, "neighbours": {"C1 and C2": "3 H at 1.09 to 1.10 Å and 1 N at 1.45 Å", "C3, C5, C6, C8, C11, C12, C13, C14, C16 and C17": "1 H at 1.08 to 1.09 Å and 2 C at 1.34 to 1.46 Å (C–C–C 118 to 127°)", "C4": "1 N at 1.36 Å and 2 C at 1.42 Å", "C7 and C15": "3 C at 1.40 to 1.45 Å", "C9": "1 H at 1.09 Å, 1 N at 1.29 Å and 1 C at 1.44 Å (N–C–C 122°)", "C10": "2 O at 1.21 and 1.36 Å and 1 C at 1.46 Å", "C18": "2 C at 1.38 and 1.39 Å (122° apart) and 1 Cl at 1.74 Å", "H1, H2, H3, H4, H5, H6, H7, H8, H9, H10, H11, H12, H13, H14, H15, H16 and H17": "1 C at 1.08 to 1.10 Å", "O1": "1 C at 1.36 Å and 1 N at 1.42 Å (C–O–N 114°)", "O2": "1 C at 1.21 Å", "N1": "3 C (1 at 1.36 and 2 at 1.45 Å)", "N2": "1 C at 1.29 Å and 1 O at 1.42 Å (C–N–O 108°)", "Cl": "1 C at 1.74 Å"}, "lowest_mixture_of_other_formulas": [{"formula": "C", "share_of_atoms": 0.412}, {"formula": "CH4", "space_group": "I-43m", "share_of_atoms": 0.188, "formation_energy_eV_per_atom": -0.258, "structure_is_from": "the Materials Project"}, {"formula": "NH3·H2O", "space_group": "Pbca", "share_of_atoms": 0.175, "formation_energy_eV_per_atom": -0.675}, {"formula": "NH4Cl", "space_group": "P-43m", "share_of_atoms": 0.15, "formation_energy_eV_per_atom": -0.706, "structure_is_from": "the Materials Project"}, {"formula": "H2O", "space_group": "R-3", "share_of_atoms": 0.075, "formation_energy_eV_per_atom": -1.067, "structure_is_from": "the Materials Project"}], "energy_above_that_mixture_meV_per_atom": 272}, "structure": {"cell": {"a": 7.471, "b": 9.795, "c": 11.085, "alpha": 109.17, "beta": 99.77, "gamma": 96.19}, "sites": [["C", "2i", 0.0859, 0.3281, 0.4813], ["C", "2i", 0.0978, 0.3482, 0.2654], ["C", "2i", 0.1201, 1.0241, 0.374], ["C", "2i", 0.1203, 0.116, 0.2986], ["C", "2i", 0.1393, 0.8791, 0.3213], ["C", "2i", 0.1337, 0.0511, 0.1664], ["C", "2i", 0.1591, 0.8168, 0.1922], ["C", "2i", 0.1531, 0.9066, 0.1161], ["C", "2i", 0.1876, 0.6673, 0.1427], ["C", "2i", 0.2841, 0.3924, 0.891], ["C", "2i", 0.3115, 0.2451, 0.8857], ["C", "2i", 0.3588, 0.9323, 0.8484], ["C", "2i", 0.3483, 0.1505, 0.778], ["C", "2i", 0.377, 0.7866, 0.8207], ["C", "2i", 0.3719, 0.9998, 0.7559], ["C", "2i", 0.4083, 0.7039, 0.6996], ["C", "2i", 0.4052, 0.9173, 0.6349], ["C", "2i", 0.4221, 0.7716, 0.6087], ["H", "2i", -0.0221, 0.3051, 0.1836], ["H", "2i", 0.0598, 0.6876, 0.5132], ["H", "2i", 0.139, 0.4453, 0.5151], ["H", "2i", 0.1053, 0.067, 0.4743], ["H", "2i", 0.084, 0.4585, 0.3235], ["H", "2i", 0.1395, 0.8116, 0.3817], ["H", "2i", 0.1296, 0.1158, 0.1038], ["H", "2i", 0.1641, 0.2856, 0.5487], ["H", "2i", 0.1844, 0.6032, 0.2065], ["H", "2i", 0.1643, 0.86, 0.0151], ["H", "2i", 0.2223, 0.3554, 0.2265], ["H", "2i", 0.2982, 0.2173, 0.971], ["H", "2i", 0.3335, 0.9949, 0.9426], ["H", "2i", 0.3628, 0.7328, 0.8909], ["H", "2i", 0.3607, 0.1898, 0.6981], ["H", "2i", 0.4191, 0.5894, 0.6774], ["H", "2i", 0.415, 0.9671, 0.5618], ["O", "2i", 0.2492, 0.4651, 1.0103], ["O", "2i", 0.2889, 0.4434, 0.8055], ["N", "2i", 0.1094, 0.2606, 0.3489], ["N", "2i", 0.2206, 0.6107, 0.0281], ["Cl", "2i", 0.4561, 0.6707, 0.4551]], "relaxed_in": "r²SCAN+rVV10", "before_relaxation": {"source": "a measured one from the Crystallography Open Database", "space_group": "P-1", "cell": {"a": 8.161, "b": 9.792, "c": 11.228, "alpha": 108.71, "beta": 104.24, "gamma": 94.63}, "sites": [["C", "2i", 0.0621, 0.2906, 0.4644], ["C", "2i", 0.1051, 0.34, 0.2704], ["C", "2i", 0.1155, 0.9988, 0.3538], ["C", "2i", 0.119, 0.0959, 0.2866], ["C", "2i", 0.1375, 0.8571, 0.2998], ["C", "2i", 0.1465, 0.0404, 0.1632], ["C", "2i", 0.1652, 0.8034, 0.178], ["C", "2i", 0.1688, 0.8991, 0.1108], ["C", "2i", 0.1916, 0.6533, 0.1263], ["C", "2i", 0.29, 0.3877, 0.8865], ["C", "2i", 0.3081, 0.2377, 0.8735], ["C", "2i", 0.3537, 0.9234, 0.8334], ["C", "2i", 0.3556, 0.1507, 0.7774], ["C", "2i", 0.3718, 0.7789, 0.8038], ["C", "2i", 0.375, 0.9976, 0.7501], ["C", "2i", 0.4089, 0.7048, 0.6895], ["C", "2i", 0.415, 0.9218, 0.6363], ["C", "2i", 0.431, 0.777, 0.607], ["H", "2i", 0.0064, 0.3123, 0.1949], ["H", "2i", 0.04, 0.7687, 0.5392], ["H", "2i", 0.0456, 0.3905, 0.4841], ["H", "2i", 0.0981, 0.0306, 0.4364], ["H", "2i", 0.1063, 0.4369, 0.328], ["H", "2i", 0.1337, 0.7949, 0.3469], ["H", "2i", 0.1497, 0.1018, 0.1152], ["H", "2i", 0.157, 0.2845, 0.5317], ["H", "2i", 0.1837, 0.5927, 0.1744], ["H", "2i", 0.1867, 0.8667, 0.0284], ["H", "2i", 0.2075, 0.3384, 0.2427], ["H", "2i", 0.2849, 0.202, 0.9362], ["H", "2i", 0.327, 0.9721, 0.9102], ["H", "2i", 0.3589, 0.7311, 0.8612], ["H", "2i", 0.3803, 0.1919, 0.7184], ["H", "2i", 0.4188, 0.6065, 0.6685], ["H", "2i", 0.4311, 0.9695, 0.5794], ["O", "2i", 0.2443, 0.4523, 0.9962], ["O", "2i", 0.3118, 0.4463, 0.813], ["N", "2i", 0.0979, 0.2383, 0.3388], ["N", "2i", 0.2248, 0.6025, 0.0179], ["Cl", "2i", 0.4761, 0.6852, 0.4616]]}}, "measured": ["Measured at 298 K: a = 8.161 Å, b = 9.792 Å, c = 11.228 Å, α = 108.71°, β = 104.24° and γ = 94.63° (Yang et al., Acta Crystallographica E, 2006; COD 2210864). The relaxed volume is 8.4% smaller. In the measured cell, the relaxed fractional coordinates put the farthest atom 0.82 Å from its measured place."], "notes_on_the_results": {"notes": ["DFT reaches this structure both by itself and after a learned potential has taken the relaxation's first steps. No distortion of lower symmetry was looked for, except any that an order of spins or orbitals brings, so the crystal may be unstable against one.", "Its volume ends 8% smaller and its cell's a ends 8% shorter than in the measured structure from which it began. The calculation leaves out thermal and zero-point expansion.", "The strongest bonds, judged by their lengths, form separate C₁₈H₁₇O₂N₂Cl groups, and the shortest contact between those is H–H at 2.16 Å. Between atoms other than H it is C–O at 3.24 Å.", "No moments survive from a start with parallel spins.", "The band gap is indirect, from the zone-boundary point k = (0.5, 0, −0.5) to a point near k = (0.37, 0.22, −0.25). At their nearest, the two edges' k-points lie 0.25 Å⁻¹ apart. The least direct gap lies at a point near k = (0.2, 0.11, −0.19). Here k is in the reciprocal axes of the conventional cell.", "In our tests on crystals of molecules, so narrow a gap in r²SCAN+rVV10 was typically 25 to 40% narrower than HSE06's, which may itself be too narrow."]}, "run_times": {"relaxation_and_ground_state": ["The learned potential PET-MAD, first guess at the structure, which DFT may not use (80 atoms): 55 s on 4 vCPUs (AMD EPYC).", "r²SCAN+rVV10 single point, 2 runs (80 atoms, 12 k-points, spin-polarised): 17 to 25 s each on 16 vCPUs (Intel Xeon).", "r²SCAN+rVV10 relaxation, 5 runs (80 atoms): from 28 s (12 k-points, 5 steps) to 80 s (12 k-points, 17 steps) on 16 vCPUs (Intel Xeon), summing to 4.4 min.", "r²SCAN+rVV10 single point with band energies, 3 runs (80 atoms, 18 k-points): from 21 s (bands at 60 k-points) to 52 s (bands at 66 k-points) on 16 vCPUs, summing to 97 s.", "Together these used 1.9 vCPU-hours."]}}